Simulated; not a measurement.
{"formula": "NbIrAuZn", "space_group": "P4mm", "property": "electric field gradients and quadrupole couplings", "method": {"name": "r²SCAN", "program": "dft", "known_error": "These runs use's own PAW data, which differ from the ground state's."}, "notes": ["The gradients are for atoms at rest. Vzz is the tensor's principal value of largest size. A coupling is the size of eQVzz/h, for the isotope's tabulated quadrupole moment Q (Stone, IAEA, INDC(NDS)-0833, 2021).", "Spin–orbit coupling is left out, which can move the gradients at and beside Ir and Au. In our tests it moved some heavy elements' by next to nothing, and Bi's in Bi₂Se₃ by over half."], "caution": "Some of these results are doubtful; see the notes after them.", "values": {"sites": {"Nb": {"Vzz_1e21_V_per_m2": 2.55, "asymmetry": 0.0, "isotope": "93Nb", "quadrupole_coupling_size_MHz": 19.7, "highest_NQR_line_MHz": 3.28}, "Ir": {"Vzz_1e21_V_per_m2": 9.78, "asymmetry": 0.0, "isotope": "191Ir", "quadrupole_coupling_size_MHz": 193, "highest_NQR_line_MHz": 96.5}, "Au": {"Vzz_1e21_V_per_m2": -7.23, "asymmetry": 0.0, "Vzz_axis": "along c", "isotope": "197Au", "quadrupole_coupling_size_MHz": 95.7, "highest_NQR_line_MHz": 47.8}, "Zn": {"Vzz_1e21_V_per_m2": 1.22, "asymmetry": 0.0, "isotope": "67Zn", "quadrupole_coupling_size_MHz": 3.59, "highest_NQR_line_MHz": 1.08}}}, "structure": {"cell": {"a": 2.919, "c": 7.333}, "sites": [["Nb", "1a", 0, 0, 0], ["Ir", "1b", 0.5, 0.5, 0.2423], ["Au", "1b", 0.5, 0.5, 0.712], ["Zn", "1a", 0, 0, 0.464]], "relaxed_in": "r²SCAN", "starting_structure": "a calculated one from the Alexandria database"}, "ground_state": {"method": "r²SCAN", "program": "dft", "energy_above_hull_meV_per_atom": 36, "magnetic_order": "none"}, "notes_on_the_results": {"notes": ["By Löwdin's projections in the DFT code, Au's d orbitals hold 9.67 electrons, and dxy + dx²−y² − (dxz + dyz)/2 − dz² is +0.02, with z along the axis of Vzz. These counts move charge from anions to cations, so they compare only between sites with like neighbours, and to about 0.03 electron. A positive imbalance makes Vzz more positive, but uneven p orbitals, which aren't counted, often outweigh it.", "The gradient at Au is less sure than the known error says. Those of linear gold(I) were 11 to 38% too small, and those of square-planar gold(III) up to 1.9 mm/s off, most of all where the measured one is near zero.", "The gradient at Ir is less sure than the known error says.", "At Nb, Ir and Zn, a coarser mesh of k-points may change the gradient by up to a quarter, or by 0.04 × 10²¹ V/m² where it is small."]}, "run_times": {"this_property": ["r²SCAN single point with electric field gradients (4 atoms, 15,884 k-points): 86 s on 4 vCPUs (Intel Xeon).", "r²SCAN single point with electric field gradients on a coarser k-mesh as a check (4 atoms, 6,272 k-points): 67 s on 4 vCPUs (Intel Xeon).", "r²SCAN single point (4 atoms, 3,380 k-points): 32 s on 4 vCPUs (AMD EPYC).", "Together these used 12 vCPU-minutes."]}}